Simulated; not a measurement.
{"formula": "NpBr3", "space_group": "Cmcm", "property": "one free layer's structure and bands, and the energy to peel it off the crystal", "method": {"name": "r²SCAN+rVV10, with HSE06 for the gap that is marked so", "program": "dft", "known_error": "Layers with moments or a Hubbard U are all but untested against measurement, and in our tests of r²SCAN+rVV10 on others its exfoliation energies lay within the wide scatter of measurements for three crystals and 35% under the one measurement for a fourth, the gaps of 11 monolayers were on average a fifth narrower than tunnelling spectra give on a substrate (which itself narrows them), and the ionisation energies of three dichalcogenides were within 0.15 eV of the usual values on a substrate, so that with the narrow gaps their affinities came out 0.4 to 0.6 eV too large, while wide-gap BN's ionisation energy was 1.5 eV too small. Those tests were all without HSE06."}, "notes": ["The gap is called direct or indirect in the zone of the layer's magnetic cell.", "X lies along the layer's a, and Y along its b.", "Here k is in the reciprocal vectors of the layer's cell.", "The f electrons may fill other orbitals in each run in HSE06 or with spin–orbit coupling, which isn't checked, so those gaps are less sure.", "The layer's other figures leave out spin–orbit coupling.", "The free layer keeps the order of spins that it has within the crystal, and no other was tried.", "The crystal's spins or orbitals distort it. The bulk structure given here averages that out, but the layer keeps it, and its strain and contacts are counted from the distorted crystal.", "The shortest contact between the crystal's layers is Br–Br.", "The layer was relaxed with about 14 Å of vacuum between its images, keeping its symmetry, and wasn't tested for distortions or unstable vibrations. Its cell is converged to about 0.3% by its stress, with any steps made between relaxations in fixed cells.", "The space group and the ground state are the bulk crystal's, as are the sizes of the errors in the later notes, though their warnings about the method hold for the layer too.", "The remaining notes are on the crystal's structure and ground state.", "A partly filled 5f shell has several states in r²SCAN, and a calculation can end in one that is up to 0.1 eV per atom above the lowest, with another gap and another ranking of the magnetic orders.", "The ground state's moments on neptunium are the spins alone, without the orbital moments that spin–orbit coupling brings. The real moments on neptunium, and their order, may be quite different, or they may vanish.", "r²SCAN puts the filled 5f levels of neptunium too high and the empty ones too low, so the real gap may be much wider than r²SCAN's, as it was by 1.5 to 2 eV in our tests of three dioxides.", "With spin–orbit coupling a gap in r²SCAN+rVV10 is usually too narrow, so it needn't be nearer the real one than the gap without.", "r²SCAN+rVV10 can choose the wrong magnetic order, or give one to a crystal that really has none."], "caution": "Some of these results are doubtful; see the notes after them.", "values": {"exfoliation_energy_meV_per_Å2": 15.5, "exfoliation_energy_meV_per_atom": 73, "layer_band_gap_eV": 1.78, "layer_gap_is_direct": null, "layer_least_direct_gap_eV": 1.81, "layer_least_direct_gap_at": "Y", "layer_band_gap_hse06_eV": 3.27, "layer_band_gap_with_spin_orbit_eV": 1.64, "layer_ionisation_energy_eV": 5.79, "layer_electron_affinity_eV": 4.01, "layer_magnetic_order": "antiferromagnetic", "layer_thickness_between_outermost_nuclei_Å": 4.41, "layer_strain_when_freed_percent": {"least": -0.9, "greatest": 0.2}, "layer_spacing_in_the_crystal_Å": 6.31, "shortest_contact_between_layers_Å": 3.84}, "structure": {"free_layer": {"layer_group_in_its_standard_setting": "p2_1/m11", "cell": {"a": 4.093, "b": 18.329, "gamma": 90.0}, "columns": ["element", "x", "y", "height_Å", "moment_within_its_sphere_μB"], "atoms": [["Np", 0.75, 0.1253, -0.154, -3.76], ["Np", 0.75, 0.6253, -0.154, 3.76], ["Np", 0.25, 0.3747, 0.154, 3.76], ["Np", 0.25, 0.8747, 0.154, -3.76], ["Br", 0.25, 0.1248, -2.205, 0.02], ["Br", 0.25, 0.6248, -2.205, -0.02], ["Br", 0.75, 0.2822, -1.337, -0.01], ["Br", 0.75, 0.7822, -1.337, 0.01], ["Br", 0.75, 0.4656, -1.334, -0.02], ["Br", 0.75, 0.9656, -1.334, 0.02], ["Br", 0.25, 0.0344, 1.334, 0.02], ["Br", 0.25, 0.5344, 1.334, -0.02], ["Br", 0.25, 0.2178, 1.337, 0.01], ["Br", 0.25, 0.7178, 1.337, -0.01], ["Br", 0.75, 0.3752, 2.205, -0.02], ["Br", 0.75, 0.8752, 2.205, 0.02]], "relaxed_in": "r²SCAN+rVV10"}, "bulk_crystal": {"cell": {"a": 4.128, "b": 12.625, "c": 9.15}, "sites": [["Np", "4c", 0, 0.2415, 0.25], ["Br", "4c", 0, 0.5786, 0.25], ["Br", "8f", 0, 0.1449, 0.565]], "relaxed_in": "r²SCAN+rVV10", "starting_structure": "a calculated one from the Materials Project"}}, "ground_state": {"method": "r²SCAN+rVV10", "program": "dft", "energy_above_hull_meV_per_atom": 8, "magnetic_order": "antiferromagnetic"}, "notes_on_the_results": {"notes": ["The layer's gap comes out indirect, with its valence top at Y and its conduction bottom at a point near k = (0.18, 0.5), but by under 0.1 eV, too little for the method to settle.", "In HSE06, by the DFT code, at the same positions and without spin–orbit coupling, the layer's gap is 3.27 eV. The crystal's gap in HSE06 is 3.01 eV.", "In the DFT code's r²SCAN+rVV10, the layer's gap is 1.64 eV with spin–orbit coupling and 1.78 eV without. The run with the coupling was started with the spins along the layer's normal.", "The cell given is the layer's magnetic one, with 2 times the area of its chemical cell.", "The layer keeps about the crystal's gap, which suggests that its f electrons fill the same orbitals. If they don't, the exfoliation energy may be far off.", "The remaining notes are on the crystal's structure and ground state.", "The crystal lies 8 meV per atom above another structure of this formula, a measured one (COD 1536873) in space group P6_3/m.", "In its magnetic order, a distortion shifts atoms by up to 0.02 Å, which is averaged out in the structure that is given."]}, "run_times": {"this_property": ["r²SCAN+rVV10 single point, 12 runs (16 atoms, spin-polarised): from 1.7 min (60 k-points) to 3.0 min (12 k-points, cell with vacuum) on 16 vCPUs (AMD EPYC), summing to 26 min.", "r²SCAN+rVV10 relaxation in a fixed cell, 4 runs (16 atoms, 12 k-points, spin-polarised, cell with vacuum, 4 steps): 4.0 to 5.7 min each on 16 vCPUs (AMD EPYC), summing to 18 min.", "r²SCAN+rVV10 single point with band energies, 5 runs (16 atoms, spin-polarised): from 2.4 min (12 k-points, bands at 25 k-points, cell with vacuum) to 5.3 min (12 k-points, bands at 41 k-points, cell with vacuum) on 16 vCPUs (AMD EPYC), summing to 17 min.", "HSE06 single point with band energies, 2 runs (16 atoms, 4 k-points, bands at 4 k-points, spin-polarised, cell with vacuum): 17 to 23 min each on 32 vCPUs (AMD EPYC).", "HSE06 single point with band energies, 2 runs (16 atoms, 15 k-points, bands at 4 k-points, spin-polarised): 6.4 to 9.8 min each on 16 vCPUs (AMD EPYC).", "PBEsol+U single point, with its SCF unconverged (16 atoms, 4 k-points, spin-polarised, cell with vacuum): 2.0 min on 4 vCPUs (AMD EPYC).", "PBEsol+U single point, 4 runs (16 atoms, spin-polarised): from 27 s (12 k-points) to 2.4 min (4 k-points, cell with vacuum) on 4 vCPUs (AMD EPYC), summing to 5.2 min.", "PBEsol+U search for the lowest filling of the orbitals, 2 runs (16 atoms, spin-polarised, light settings): 3.0 min (12 k-points) and 6.3 min (4 k-points, cell with vacuum) on 4 vCPUs (AMD EPYC).", "r²SCAN+rVV10+SOC single point with band energies, 2 runs (16 atoms, 6 k-points): 11 min (bands at 12 k-points) and 90 min (with a search for the band edges over many further k-points) on 16 vCPUs (AMD EPYC).", "Together these used 70 vCPU-hours."]}}